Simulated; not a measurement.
{"series": "Knocking atoms off a monolayer of MoS₂, then modified (added O: 12 in the cell, or 8.6 per nm²), along the normal", "what_changes": "the kicked atoms", "about": "These values are gathered from the members' own records, and the series may have further members that aren't given here. A pair of members is compared in the methods that have both. The methods disagree on it if two put it in opposite orders, each by more than any stated margin, and it's otherwise too close to tell if one is within that margin. Signs are counted likewise. A percentage is null where the mean size is within the margin. Agreement between methods doesn't show that they're right.", "quantities": [{"quantity": "the least kick that takes it off, in eV"}, {"quantity": "the frozen removal energy, in eV", "methods_and_checks": ["In VASP, on few k-points. The energy to take the kicked atoms far away with every atom frozen, theirs and the slab's, as single points on the r²SCAN structure. The slab and the free atoms are each neutral, and each the lowest that a few starting spins led to. The other methods start from r²SCAN's electronic states, and only rVV10 has long-range dispersion. Nothing relaxes, so it's more than a desorption energy. It can't be measured."], "members": [{"member": "MoO₅S from atom 22, with 2 bonds to O", "note": "Its own record lists doubts.", "r²SCAN": 6.2, "r²SCAN+rVV10": 6.59, "PBEsol": 6.02, "RPBE": 4.92, "HSE06": 6.24}, {"member": "MoO₆S from atom 22, with 2 bonds to O and S", "note": "Its own record lists doubts.", "r²SCAN": 5.76, "r²SCAN+rVV10": 6.2, "PBEsol": 5.57, "RPBE": 4.27, "HSE06": 5.98}, {"member": "SO from atom 39, with 2 bonds to O", "note": "Its own record lists doubts.", "r²SCAN": 4.57, "r²SCAN+rVV10": 4.83, "PBEsol": 4.7, "RPBE": 3.36, "HSE06": 5.03}, {"member": "SO₄ from atom 34, with 3 bonds to Mo", "note": "Its own record lists doubts.", "r²SCAN": 7.8, "r²SCAN+rVV10": 8.05, "PBEsol": 7.93, "RPBE": 6.84, "HSE06": 7.63}], "agreement": {"margin": 0.1, "all methods": {"on_each_member's_sign": {"agree": 4, "disagree": 0}, "on_each_pair's_order": {"agree": 6, "disagree": 0}}, "r²SCAN+rVV10 against r²SCAN": {"on_each_member's_sign": {"agree": 4, "disagree": 0}, "on_each_pair's_order": {"agree": 6, "disagree": 0}, "mean_difference": 0.335, "mean_absolute_difference_as_percent_of_the_mean_size": 5.5, "mean_absolute_difference_in_changes_between_members_as_percent_of_their_mean_size": 6.9}, "PBEsol against r²SCAN": {"on_each_member's_sign": {"agree": 4, "disagree": 0}, "on_each_pair's_order": {"agree": 6, "disagree": 0}, "mean_difference": -0.0275, "mean_absolute_difference_as_percent_of_the_mean_size": 2.6, "mean_absolute_difference_in_changes_between_members_as_percent_of_their_mean_size": 12.5}, "RPBE against r²SCAN": {"on_each_member's_sign": {"agree": 4, "disagree": 0}, "on_each_pair's_order": {"agree": 6, "disagree": 0}, "mean_difference": -1.24, "mean_absolute_difference_as_percent_of_the_mean_size": 20.3, "mean_absolute_difference_in_changes_between_members_as_percent_of_their_mean_size": 16.4}, "HSE06 against r²SCAN": {"on_each_member's_sign": {"agree": 4, "disagree": 0}, "on_each_pair's_order": {"agree": 6, "disagree": 0}, "mean_difference": 0.138, "mean_absolute_difference_as_percent_of_the_mean_size": 3.7, "mean_absolute_difference_in_changes_between_members_as_percent_of_their_mean_size": 20.4}}}]}